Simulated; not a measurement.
{"formula": "V2Co9Zn", "space_group": "P4/mmm", "property": "relaxed structure and formation energy", "method": {"name": "r²SCAN", "program": "dft", "known_error": "On magnetic metals in our tests, it missed measured formation enthalpies by 0.08 eV per atom and volumes by 2% on average. Its competing phases and elements may have used any of our builds. Put on one zero, their energies agreed within 0.13 meV per atom in nine of ten, but about one magnetic run in fifty ended in another state."}, "notes": ["A learned potential took the relaxation's first steps, and DFT finished it. No distortion of lower symmetry was looked for, except any that an order of spins or orbitals brings, so the crystal may be unstable against one.", "The hull is built from a list of measured and predicted phases of these elements, in the same method. Most of those were relaxed by a learned potential and then loosely by DFT, which in a few left the potential's cell as it was.", "In our tests the cohesive energies of 22 transition metals missed by 0.4 eV per atom on average, and a compound carries its elements' errors in proportion.", "The states at the Fermi level are averaged over about 0.1 eV.", "A label such as Co1 counts that element's sites, in the structure's order.", "The formation energy is relative to bcc V, ferromagnetic fcc Co (lower in r²SCAN than its usual form) and hcp Zn.", "Our list of phases has no other structure of this formula, so none was compared.", "r²SCAN puts the magnetic metals Cr, Fe and Co too low in energy beside many of their compounds, so one that has been made can seem unstable, most of all where that element is among its competing phases. In our tests, the formation energies of CoSb, Co₂P, Zr₂Co, HfCo₂, FeGe, FeSi and Cr₃Si lay about 0.1 to 0.2 eV per atom above measured ones, but those of Pt's alloys with Cr or Fe (CrPt₃, FePt, FePt₃ and Fe₃Pt) lay about as far below.", "r²SCAN can give a metal moments that are too large, or that the real one lacks, and can choose the wrong order."], "values": {"formation_energy_eV_per_atom": 0.003, "energy_above_hull_meV_per_atom": 80, "cohesive_energy_eV_per_atom": 4.44, "band_gap_eV": 0.0, "states_at_fermi_level_per_eV_per_atom": 0.79, "unenhanced_sommerfeld_coefficient_mJ_per_K2_per_mol_of_atoms": 1.87, "density_g_per_cm3": 8.74, "volume_Å3_per_atom": 11.05, "magnetic_order": "ferrimagnetic", "kind_of_order_is_decided_in_this_method": true, "net_moment_μB_per_formula_unit": 8.8, "dimensions_of_bonding": 3, "is_polar": false, "nearest_neighbours_Å": {"Co–Co": 2.47, "V–Co": 2.47, "Co–Zn": 2.49}, "neighbours": {"V": "12 Co (4 at 2.47, 4 at 2.48 and 4 at 2.54 Å) [cuboctahedron]", "Co1": "8 Co at 2.49 Å and 4 Zn at 2.54 Å [cuboctahedron]", "Co2": "4 V at 2.48 Å and 8 Co (4 at 2.48 and 4 at 2.54 Å) [cuboctahedron]", "Co3": "8 Co (4 at 2.47 and 4 at 2.48 Å) and 4 V at 2.54 Å [cuboctahedron]", "Co4": "8 Co (2 at 2.47, 2 at 2.49 and 4 at 2.54 Å), 2 V at 2.47 Å and 2 Zn at 2.49 Å [cuboctahedron]", "Zn": "12 Co (8 at 2.49 and 4 at 2.54 Å) [cuboctahedron]"}, "shortest_distances_of_other_pairs_Å": {"V–Zn": 3.42, "V–V": 3.42, "Zn–Zn": 3.59}, "lowest_mixture_of_other_formulas": [{"formula": "Co", "share_of_atoms": 0.5}, {"formula": "VCo2Zn", "space_group": "Fm-3m", "share_of_atoms": 0.333, "formation_energy_eV_per_atom": -0.155, "structure_is_from": "the Materials Project"}, {"formula": "VCo", "space_group": "Pm-3m", "share_of_atoms": 0.167, "formation_energy_eV_per_atom": -0.155, "structure_is_from": "the Materials Project"}], "energy_above_that_mixture_meV_per_atom": 80}, "structure": {"cell": {"a": 3.594, "c": 10.26}, "sites": [["V", "2g", 0, 0, 0.3332], ["Co", "1c", 0.5, 0.5, 0], ["Co", "2e", 0, 0.5, 0.5], ["Co", "2h", 0.5, 0.5, 0.3328], ["Co", "4i", 0, 0.5, 0.1682], ["Zn", "1a", 0, 0, 0]], "relaxed_in": "r²SCAN", "before_relaxation": {"source": "a calculated one from the Alexandria database", "space_group": "P4/mmm", "cell": {"a": 3.562, "c": 10.607}, "sites": [["V", "2g", 0, 0, 0.3322], ["Co", "1c", 0.5, 0.5, 0], ["Co", "2e", 0, 0.5, 0.5], ["Co", "2h", 0.5, 0.5, 0.3353], ["Co", "4i", 0, 0.5, 0.1699], ["Zn", "1a", 0, 0, 0]]}}, "run_times": {"relaxation_and_ground_state": ["The learned potential PET-OMat, first guess at the structure, which DFT may not use (12 atoms): 7 s on 4 vCPUs (Intel Xeon).", "r²SCAN single point, 2 runs (12 atoms, spin-polarised): 84 s (100 k-points) and 97 s (256 k-points, light settings) on 4 vCPUs (Intel Xeon).", "r²SCAN relaxation, 2 runs (12 atoms, 288 k-points, spin-polarised): 31 s (12 steps) and 84 s (7 steps) on 16 vCPUs.", "r²SCAN single point, 81 runs (12 atoms, 256 k-points, light settings): from 12 s to 2.8 min (spin-polarised) on 4 vCPUs, summing to 92 min.", "r²SCAN single point, 4 runs (spin-polarised): from 16 s (12 atoms, 726 k-points) to 30 s (24 atoms, 128 k-points, light settings) on 16 vCPUs, summing to 99 s.", "r²SCAN single point with band energies (12 atoms, 726 k-points, bands at 164 k-points, spin-polarised): 19 s on 16 vCPUs (AMD EPYC).", "Together these used 7.4 vCPU-hours."]}}